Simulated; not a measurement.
{"formula": "CsLiHgTe2", "space_group": "I-4m2", "property": "point defect", "of": {"defect": "La on Hg's site"}, "method": {"name": "r²SCAN+rVV10 supercell at one k-point, searched from several starting structures in PBEsol, corrected for its size, and set against HSE06's band edges", "program": "VASP 6.6.1, with our DFT code for the band edges and the permittivity, and pydefect 0.10.1 for the correction"}, "notes": ["Charges from +1 to −1 were calculated, in a supercell of 50 atoms whose images lie 10.7 Å apart. There, at one mean-value k-point, away from Γ, VASP relaxed eleven defect structures with PBEsol, and then, with r²SCAN+rVV10, the best at each charge that the defect held. A relaxation stops, often at its first step in the second functional, once it is predicted to gain under 4 meV more in the first or 8 meV in the second, and that gain is counted. One that runs out of steps may have up to 50 meV left. The size correction (after Kumagai and Oba) uses a static permittivity of 10.1 to 13.8 by axis.", "Only the nearest neighbours are listed, so longer bonds may be left out.", "The remaining notes are on the crystal's structure and ground state.", "Without spin–orbit coupling, a narrow gap in r²SCAN+rVV10 of a compound of Sb, Te, Hg or Tl can be too wide as well as too narrow.", "With spin–orbit coupling a gap in r²SCAN+rVV10 is usually too narrow, so it needn't be nearer the real one than the gap without."], "caution": "Some of these results are doubtful; see the notes after them.", "values": {"host_band_gap_eV": 1.5, "stable_charges": [1, 0], "transition_levels": [{"charges": "+1/0", "above_valence_band_eV": 1.49, "below_conduction_band_eV": 0.01, "kind": "shallow donor"}], "formation_energy_with_fermi_level_at_valence_band_top_eV": {"+1": 0.59, "0": 2.08}, "formation_energy_with_fermi_level_in_mid_gap_eV": 1.34, "growth_for_these_energies": {"favours_the_defect": "most", "chemical_potentials_from_elements_at_0_K_eV": {"La": -3.79, "Hg": 0.0}, "in_equilibrium_with": ["elemental Hg", "solid Li₂Te from the Materials Project", "solid CsLaTe₂ (structure by analogy)", "solid CsLiTe (structure by analogy)"]}}, "structure": {"cell": {"a": 4.621, "c": 15.528}, "sites": [["Cs", "2a", 0, 0, 0], ["Li", "2c", 0, 0.5, 0.25], ["Hg", "2d", 0, 0.5, 0.75], ["Te", "4e", 0, 0, 0.3593]], "relaxed_in": "r²SCAN+rVV10", "starting_structure": "a guess, made by putting other elements into another crystal's structure, and relaxing or resizing it with learned potentials"}, "ground_state": {"method": "r²SCAN+rVV10", "program": "our DFT code", "energy_above_hull_meV_per_atom": 0, "magnetic_order": "none"}, "notes_on_the_results": {"notes": ["Aligned by the mean electrostatic potential, HSE06's valence-band top lies 0.23 eV below r²SCAN+rVV10's, and its conduction-band bottom 0.17 eV above r²SCAN+rVV10's, whose gap is 1.10 eV with the supercell's settings. These values leave out spin–orbit coupling, which narrows the ground state's gap by 0.22 eV. Unless it is said below, a deep level stays put while those edges move, so its depth changes by that edge's shift.", "The level (+1/0) is shallow: no deeper state of its electron was found by a search that began in PBEsol, and a hydrogen-like model with a calculated band mass of 0.17 free-electron masses binds it by roughly 0.015 eV.", "At a charge of +1, it has 4 Te at 3.01 Å and 4 Li at 3.48 Å, where Hg had 4 Te at 2.87 Å and 4 Li at 3.27 Å.", "Where La has a partly filled d or f shell, its levels are less sure, since r²SCAN misplaces such a shell. At a charge of −1 the extra electrons spread widely from each of the search's usual starting structures that settled in PBEsol, whose conduction band lies too low. So four distorted starting structures were relaxed again at a k-point where that band lies 0.32 eV higher. None gave a settled structure with those electrons localised in the gap. A DX centre isn't ruled out.", "With the Fermi level at the valence-band top, the formation energy is 4.65 eV at a charge of −1. By these runs that charge is never stable, and in a larger cell the defect may not keep it.", "The remaining notes are on the crystal's structure and ground state.", "Learned potentials relaxed some other structures of this formula and put them higher, and DFT didn't calculate them, so one may still be lower."], "on_the_method": {"known_error": "Twenty donors' levels were 0.15 eV from measured ones on average, but the seven deeper than 0.1 eV were 0.4 off and the worst 1.4; formation energies were 0.5 eV off for Schottky and Frenkel pairs, nearly all in halides, and a like calculation of neutral oxygen vacancies was 0.8 eV off."}}, "run_times": {"this_property": ["Our DFT code, r²SCAN single point, 2 runs (5 atoms): 5 s (75 k-points) and 7 s (243 k-points) on 4 vCPUs (Intel Xeon).", "Our DFT code, r²SCAN single point with band energies, 3 runs (5 atoms): from 9 s (75 k-points, bands at 3 k-points) to 16 s (75 k-points, bands at 54 k-points) on 4 vCPUs (Intel Xeon), summing to 36 s.", "Our DFT code, HSE06 single point (5 atoms, 147 k-points): 51 s on 16 vCPUs (Intel Xeon).", "Our DFT code, r²SCAN DFPT Γ-point phonons, permittivity and Born charges with their ground state (5 atoms, 147 k-points, 588-point k-mesh for the density and further k-points of its own for the field's response): 61 s on 16 vCPUs (Intel Xeon).", "pydefect, finite-size charge corrections, 15 runs: 2 to 3 s each on 4 vCPUs (AMD EPYC), summing to 39 s.", "Its runs, timed or not, include those on the perfect crystal, and any on an element, but not those behind its hull of competing phases."]}}